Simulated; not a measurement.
{"formula": "MgFe2NiC", "space_group": "P4/mmm", "property": "magnetocrystalline anisotropy and orbital moments", "method": {"name": "r²SCAN with spin–orbit coupling, in the projected form, by second variation, summed by tetrahedra, without the spins' canting", "program": "dft", "known_error": "On 20 ferromagnetic metals in our tests, given their measured structures and orders, it had the measured easy direction for 16 and the anisotropy constant within a factor of two for 10, but another order can reverse its sign. r²SCAN has no unique form for spins that can tilt. On 60 random magnets with small cells, in the DFT code but with smearing, older PAW data and coarser k-meshes, the spin–orbit part in its multicollinear form, which we trust less, differed from the projected form's by a median of 21%, and had the other sign for 6."}, "notes": ["In the calculated order, spins are opposed in half of the Fe–Fe pairs at 2.73 Å and in 2/3 at 3.86 Å. The real crystal's pattern can be another.", "The anisotropy is for 0 K, and includes the dipolar energy. We haven't tested the orbital moments against measurements.", "The remaining notes are on the crystal's structure and ground state.", "r²SCAN puts the magnetic metals Cr, Fe and Co too low in energy beside many of their compounds, so one that has been made can seem unstable, most of all where that element is among its competing phases.", "r²SCAN can give a metal moments that are too large, or that the real one lacks, and can choose the wrong order."], "caution": "The crystal's structure or ground state is in some doubt; see the notes after the results.", "values": {"anisotropy_constant_MJ_per_m3": 1.05, "anisotropy_energy_meV_per_magnetic_atom": 0.19, "easy_axis": "[110]", "hard_axis": "[1 −1 0]", "direction_is_clear_of_the_k_point_error": true, "orbital_moments_μB": {"spins along [110]": {"Fe": 0.071}, "spins along c": {"Fe": 0.037}}}, "structure": {"cell": {"a": 3.857, "c": 3.859}, "sites": [["Mg", "1a", 0, 0, 0], ["Fe", "2e", 0, 0.5, 0.5], ["Ni", "1c", 0.5, 0.5, 0], ["C", "1d", 0.5, 0.5, 0.5]], "relaxed_in": "r²SCAN", "starting_structure": "a calculated one from the Alexandria database"}, "ground_state": {"method": "r²SCAN", "program": "dft", "energy_above_hull_meV_per_atom": 122, "magnetic_order": "antiferromagnetic"}, "notes_on_the_results": {"notes": ["Spin–orbit coupling is added to the collinear state by second variation. In r²SCAN the spin moments within atomic spheres are Fe ±2.28 μB.", "The easiest direction is [110]. Spins along c cost 0.188 meV per magnetic atom more, and along [1 −1 0], the hardest, 0.393. The barrier between the first two is K = 1.05 MJ/m³, to within about 0.04 from the k-points and how they are summed. The order has less symmetry than the crystal, and these directions are for one of its domains.", "In meV per magnetic atom, the energy along c less that along [110] is made of +0.237 from spin–orbit coupling in second variation with smearing, +0.013 from removing the smearing and −0.062 from the dipolar fields between the atoms (without a sample's shape). Half the change in each element's spin–orbit energy is Mg +0.000, Fe +0.240, Ni −0.005, C −0.001. That splits what two elements cause together equally between them, and would add up to the first part if second order were exact.", "Orbital moments are means over a site's atoms, projected on orthogonalised (Löwdin) atomic orbitals, in second variation, and positive where parallel to the atom's spin.", "The dipolar part is summed over the spin density of the run without spin–orbit coupling. It leaves out each atom's field on itself, taking an atom to be all the points that lie nearest to it. With touching spheres as the atoms, it would be −0.065 meV per magnetic atom, in place of −0.062.", "In its projected form, r²SCAN sees the spin density only along the direction that is being tested, so a tilt of the spins away from that direction has no exchange field. Symmetry lets the spins cant when they lie along some of these directions. The projected form leaves out the energy of that canting, which can exceed the whole anisotropy, and reverse its sign.", "By the DFT code's own check, the state without spin–orbit coupling may be unstable. No lower one was sought, and it could have another anisotropy.", "The finest k-mesh has 3,456 points. The directions' energies are summed on it by tetrahedra, which have no smearing but converge more slowly with the k-mesh. The density, the spin and orbital moments and the elements' shares have a Gaussian smearing of 0.1 eV. The PAW data and the cutoff, of 561 eV, are the defaults of the DFT code.", "The remaining notes are on the crystal's structure and ground state.", "In its magnetic order, a distortion strains the crystal by up to 2.6%, which is averaged out in the structure that is given."]}, "run_times": {"this_property": ["r²SCAN single point (10 atoms, 432 k-points, spin-polarised): 63 s on 4 vCPUs (Intel Xeon).", "NumPy and SciPy, dipolar sum over the spin density: 8 s on 4 vCPUs (Intel Xeon).", "r²SCAN single point with force-theorem magnetic anisotropy, continued from the converged state (10 atoms, 432 k-points, 3,456-point k-mesh for the non-self-consistent bands, spin-polarised): 10 min on 4 vCPUs (Intel Xeon).", "Together these used 46 vCPU-minutes."]}}